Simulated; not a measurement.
{"formula": "C10H9N", "space_group": "P2_1/c", "property": "refractive index and optical absorption", "method": {"name": "r²SCAN+rVV10 by independent particles, moved to HSE06's gap, without excitons, local fields, phonons or spin–orbit coupling", "program": "dft", "known_error": "In our tests on three crystals of molecules or rare-gas atoms the refractive index was 6 to 9% too high, partly because their relaxed cells are denser than the measured ones."}, "notes": ["Local fields, which are strong in a molecule or a molecular ion, would lower the index most along its bonds, and can halve the birefringence.", "The onsets rest on HSE06's gap, which is too narrow in such crystals, and leave out excitons, which lower a real edge and so take back much of that error, or reverse it. In our two tests, that gap lay 0.3 and 0.4 eV above the measured edge of absorption.", "Coordinates of k are in the reciprocal axes of the conventional cell.", "The remaining notes are on the crystal's structure and ground state.", "In a crystal of molecules, the gap in r²SCAN+rVV10 was typically 35 to 45% narrower than by G₀W₀ in our tests."], "values": {"refractive_index_at_long_wavelengths": 1.87, "electronic_permittivity": 3.5, "refractive_index_at_589_nm": 1.95, "refractive_index_at_589_nm_by_polarisation": {"along b": 1.64, "at 19° from a": 1.92, "at 23° from c": 2.24}, "birefringence_at_long_wavelengths": 0.512, "birefringence_at_589_nm": 0.6, "abbe_number": 15, "onset_of_direct_absorption_at_1_per_μm_eV": 3.72, "onset_above_band_gap_eV": 0.03, "onset_of_direct_absorption_at_10_per_μm_eV": 3.92, "direct_absorption_at_589_nm_per_μm": 0, "efficiency_of_an_ideal_solar_cell_0.5_μm_thick_by_direct_absorption_percent": 0.5}, "structure": {"cell": {"a": 6.058, "b": 7.211, "c": 16.404, "beta": 93.6}, "sites": [["C", "4e", 0.0157, 0.2367, 0.2293], ["C", "4e", 0.0516, 0.1937, 0.1494], ["C", "4e", 0.1126, 0.7615, 0.9195], ["C", "4e", 0.16, 0.2535, 0.8749], ["C", "4e", 0.1807, 0.2005, 0.2919], ["C", "4e", 0.3326, 0.2139, 0.4317], ["C", "4e", 0.3805, 0.1173, 0.2688], ["C", "4e", 0.3974, 0.0761, 0.1851], ["C", "4e", 0.4475, 0.5801, 0.1714], ["C", "4e", 0.471, 0.6289, 0.0915], ["H", "4e", 0.0083, 0.1888, 0.8925], ["H", "4e", 0.0422, 0.6573, 0.959], ["H", "4e", 0.138, 0.6983, 0.7558], ["H", "4e", 0.1501, 0.6165, 0.4575], ["H", "4e", 0.2658, 0.7061, 0.8979], ["H", "4e", 0.2971, 0.5143, 0.1896], ["H", "4e", 0.319, 0.2443, 0.9948], ["H", "4e", 0.3385, 0.6021, 0.0457], ["H", "4e", 0.4523, 0.5107, 0.3341], ["N", "4e", 0.2425, 0.1118, 0.1277]], "relaxed_in": "r²SCAN+rVV10", "starting_structure": "a measured one from the Crystallography Open Database"}, "ground_state": {"method": "r²SCAN+rVV10", "program": "dft", "energy_above_hull_meV_per_atom": 147, "magnetic_order": "none"}, "notes_on_the_results": {"notes": ["Every transition is moved up by 0.69 eV, which makes the least direct gap 3.72 eV, as in HSE06. The band gap in HSE06 is 3.69 eV, and without phonons nothing is absorbed between the two.", "The transition across r²SCAN+rVV10's least direct gap, at the zone-boundary point k = (0.5, 0, 0), is weak: its Kane energy 2|p|²/m is 0.42 eV, as a mean over polarisations. The first transition at that point whose mean Kane energy is 1 eV or more lies 0.51 eV higher.", "Some polarisation reaches 1 per μm at 3.72 eV, and at 3.95 eV all of them do, a spread of 0.24 eV. The first polarisation lies at 31° from a and the last at 25° from c, 80° apart.", "Up to 11 eV, the mean ε₂, smoothed by 0.1 eV, has peaks of 3.0 at 4.2 eV, 14 at 5.1 eV, 2.6 at 5.9 eV and 2.1 at 7.6 eV.", "The remaining notes are on the crystal's structure and ground state.", "Its volume ends 6% smaller than in the measured structure from which it began. The calculation leaves out thermal and zero-point expansion."]}, "run_times": {"this_property": ["HSE06 single point with band energies (80 atoms, 8 k-points, bands at 5 k-points): 19 s on 32 vCPUs (AMD EPYC).", "r²SCAN+rVV10 single point with independent-particle optics (80 atoms, 24 k-points, 12-point k-mesh for the optics, 289 bands, k·p interpolation between the k-points): 33 s on 16 vCPUs (AMD EPYC).", "r²SCAN+rVV10 single point with independent-particle optics (80 atoms, 24 k-points, 1 k-point for the optics, 109 empty bands): 29 s on 16 vCPUs (AMD EPYC).", "Together these used 27 vCPU-minutes."]}}